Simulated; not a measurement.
{"formula": "Sr3In7Ga2", "space_group": "Cmmm", "property": "electric field gradients and quadrupole couplings", "method": {"name": "r²SCAN", "program": "dft", "known_error": "In our tests on 74 crystals, 83 quadrupole couplings of various elements lay typically 10% from the measured ones, and within 25% four times in five, though small ones can be far off."}, "notes": ["The gradients are for atoms at rest. Vzz is the tensor's principal value of largest size. A coupling is the size of eQVzz/h, for the isotope's tabulated quadrupole moment Q (Stone, IAEA, INDC(NDS)-0833, 2021). A site's number counts its element's sites in the structure's order.", "Spin–orbit coupling is left out, which can move the gradients at and beside In. In our tests it moved some heavy elements' by next to nothing, and Bi's in Bi₂Se₃ by over half."], "caution": "Some of these results are doubtful; see the notes after them.", "values": {"sites": {"Sr1": {"Vzz_1e21_V_per_m2": 2.41, "asymmetry": 0.2, "isotope": "87Sr", "quadrupole_coupling_size_MHz": 17.8, "highest_NQR_line_MHz": 2.95}, "Sr2": {"Vzz_1e21_V_per_m2": 0.45, "asymmetry": 0.13, "isotope": "87Sr", "quadrupole_coupling_size_MHz": 3.33, "highest_NQR_line_MHz": 0.554}, "In1": {"Vzz_1e21_V_per_m2": 6.34, "asymmetry": 0.11, "isotope": "115In", "quadrupole_coupling_size_MHz": 118, "highest_NQR_line_MHz": 19.7}, "In2": {"Vzz_1e21_V_per_m2": -5.12, "asymmetry": 0.87, "isotope": "115In", "quadrupole_coupling_size_MHz": 95.6, "highest_NQR_line_MHz": 14.9}, "In3": {"Vzz_1e21_V_per_m2": -8.73, "asymmetry": 0.95, "isotope": "115In", "quadrupole_coupling_size_MHz": 163, "highest_NQR_line_MHz": 25.1}, "In4": {"Vzz_1e21_V_per_m2": 8.78, "asymmetry": 0.86, "isotope": "115In", "quadrupole_coupling_size_MHz": 164, "highest_NQR_line_MHz": 25.6}, "Ga": {"Vzz_1e21_V_per_m2": 0.79, "asymmetry": 0.22, "Vzz_axis": "along a", "isotope": "69Ga", "quadrupole_coupling_size_MHz": 3.26, "highest_NQR_line_MHz": 1.64}}}, "structure": {"cell": {"a": 4.763, "b": 29.793, "c": 4.714}, "sites": [["Sr", "2a", 0, 0, 0], ["Sr", "4j", 0, 0.319, 0.5], ["In", "2c", 0.5, 0, 0.5], ["In", "4i", 0, 0.2262, 0], ["In", "4i", 0, 0.4169, 0], ["In", "4j", 0, 0.083, 0.5], ["Ga", "4i", 0, 0.1364, 0]], "relaxed_in": "r²SCAN", "starting_structure": "a calculated one from the Alexandria database"}, "ground_state": {"method": "r²SCAN", "program": "dft", "energy_above_hull_meV_per_atom": 80, "magnetic_order": "none"}, "notes_on_the_results": {"notes": ["At Ga, a coarser mesh of k-points changes the gradient by 15%.", "By Löwdin's projections, Ga's p orbital along the axis of Vzz holds 0.75 electrons, and the two across it 0.75 each on average. These counts move charge from anions to cations, so they compare only between sites with like neighbours, and to about 0.03 electron. In our tests an imbalance of under 0.2 electron followed the gradient poorly.", "At Sr1, Sr2, In1, In2, In3 and In4, a coarser mesh of k-points may change the gradient by up to a quarter, or by 0.04 × 10²¹ V/m² where it is small.", "Where the asymmetry is near 1, Vzz's sign and axis say little.", "The remaining notes are on the crystal's structure and ground state.", "The crystal's relaxation began in space group P2/m with 12 atoms in the primitive cell, and ended within 0.03 Å of the higher symmetry of space group Cmmm."]}, "run_times": {"this_property": ["r²SCAN single point with electric field gradients, 2 runs (12 atoms): 13 s (288 k-points) and 24 s (594 k-points) on 16 vCPUs (AMD EPYC).", "r²SCAN single point (12 atoms, 288 k-points): 30 s on 16 vCPUs (AMD EPYC).", "Together these used 18 vCPU-minutes."]}}